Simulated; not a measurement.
{"formula": "Nb2SnC", "space_group": "P6_3/mmc", "property": "surface energy and work function", "of": {"face": "(0 0 0 1)", "terminations": ["Sn, with Nb at 2.31 Å beneath it as cut", "Nb, with C at 1.14 Å beneath it as cut"]}, "method": {"name": "r²SCAN on a slab", "program": "dft", "known_error": "In our r²SCAN tests, work functions were 0.2 eV too low on average and up to 0.7 (37 faces of 16 crystals), and five elements' mean surface energies within 21% of measurement; compounds' are untested."}, "notes": ["The surface stress is rough: in our test on one face of a metal, it went from 0.8 to 1.9 N/m with the mesh and the thickness.", "The cut breaks 32.5 Nb–Sn (2.98 Å) bonds per nm², for the two new faces together.", "The slab's two sides differ, so its energy and stress are their means, and any pair of numbers is in the order of the terminations.", "The slab is bare and stoichiometric. A learned potential (PET-OMat) chose its cut and starting positions, from which r²SCAN relaxed it, with its middle held. A reconstruction may have been missed, and no other thickness was tried.", "The values leave out spin–orbit coupling."], "values": {"mean_surface_energy_J_per_m2": 1.79, "work_function_eV": [5.01, 4.65], "mean_tensile_surface_stress_averaged_over_directions_N_per_m": 3.4, "outer_atoms_move_out_from_slab_middle_A": [{"Sn": 0.19}, {"Nb": -0.03}]}, "structure": {"cell": {"a": 3.265, "c": 13.789}, "sites": [["Nb", "4f", "1/3", "2/3", 0.5824], ["Sn", "2c", "1/3", "2/3", 0.25], ["C", "2a", 0, 0, 0]], "relaxed_in": "r²SCAN", "starting_structure": "a calculated one from the Materials Project", "slab": {"atoms": 8, "thickness_A": 13.8, "surface_cell": {"a": 3.26, "b": 3.26, "gamma": 120.0}}}, "ground_state": {"method": "r²SCAN", "program": "dft", "energy_above_hull_meV_per_atom": 0, "magnetic_order": "none"}, "run_times": {"this_property": ["The learned potential PET-OMat, first guess at the structure, which DFT may not use (8 atoms): 10 s on 4 vCPUs (Intel Xeon).", "The learned potential PET-OMat, screening and relaxations of candidate slabs, 3 runs (at most 112 atoms): from 43 s (1 face) to 2.3 min (13 faces) on 16 vCPUs, summing to 3.9 min.", "r²SCAN relaxation in a fixed cell (8 atoms, 144 k-points, cell with vacuum, 5 steps): 23 s on 4 vCPUs (AMD EPYC).", "r²SCAN relaxation in a fixed cell, 2 runs (32 atoms, 36 k-points, cell with vacuum): 39 s (6 steps) and 2.4 min (7 steps) on 16 vCPUs (AMD EPYC).", "r²SCAN single point, 4 runs (8 atoms): from 6 s (1,445 k-points) to 1.9 min (1,632 k-points) on 4 vCPUs, summing to 3.2 min.", "r²SCAN single point, 2 runs (32 atoms, 68 k-points, cell with vacuum): 38 s to 2.2 min each on 16 vCPUs (AMD EPYC).", "Together these used 2.9 vCPU-hours.", "These runs were for 3 cuts of its faces together."]}}